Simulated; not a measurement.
{"material": "amorphous Si₃₅Al₂₈B₂₀Mg₁₇ oxide", "nominal_atomic_percent": {"Al": 10.81, "B": 7.72, "Mg": 6.56, "O": 61.39, "Si": 13.51}, "how_its_cells_were_made": "The learned potential PET-MAD-S 1.6 cooled 6 melts of about 98 atoms (starting temperature 3900 to 4400 K) at 110 to 120 K/ps, with its pressure corrected to DFT's, to 45% of their starting temperature, and then to 300 K in a few ps. VASP, in r²SCAN+rVV10 without spin, then relaxed each glass's atoms and volume at 0 K. Springs kept the hot anions from pairing. So fast a quench leaves more disorder than a real glass has, and the composition may really crystallise or unmix.", "cell": "Number 5 of 6. One cell's values scatter about the glass's.", "atoms_in_the_cell": {"Al": 11, "B": 7, "Mg": 6, "O": 59, "Si": 13}, "structure": {"method": "A learned potential's quench, last relaxed in r²SCAN+rVV10 by our DFT code.", "cubic_cell_side_angstrom": 10.762, "positions_angstrom": {"Al": [[9.55, 5.53, 4.53], [6.89, 1.1, 0.1], [6.08, 4.07, 10.02], [10.53, 7.34, 9.94], [5.04, 0.75, 5.69], [9.17, 0.65, 7.42], [10.48, 4.29, 0.42], [8.5, 3.31, 2.89], [2.72, 8.15, 6.89], [8.45, 6.04, 7.81], [3.45, 2.72, 4.58]], "B": [[2.09, 5.17, 7.4], [1.98, 8.82, 9.28], [1.72, 5.09, 4.29], [3.56, 6.21, 2.76], [6.63, 6.89, 10.57], [8.51, 3.47, 9.4], [5.09, 6.63, 6.11]], "Mg": [[3.7, 10.69, 9.88], [8.71, 3.64, 6.36], [0.22, 6.59, 6.87], [4.02, 0.84, 1.85], [0.32, 3.05, 8.18], [8.58, 6.04, 1.3]], "O": [[3.07, 1.49, 0.35], [7.9, 10.5, 0.23], [3.61, 7.4, 2.09], [7.47, 2.82, 10.14], [0.87, 8.52, 6.65], [2.31, 6.41, 6.84], [5.57, 7.33, 9.83], [5.63, 0.73, 9.73], [9.8, 3.39, 9.79], [1.3, 3.59, 0.59], [3.15, 8.99, 5.41], [4.64, 7.46, 7.19], [7.59, 8.5, 4.55], [6.56, 3.42, 2.77], [5.61, 9.87, 5.51], [4.22, 9.75, 0.79], [9.23, 4.18, 1.65], [1.42, 7.63, 9.49], [8.78, 9.06, 2.28], [6.94, 5.56, 10.68], [6.04, 1.35, 4.38], [7.45, 0.84, 7.7], [9.86, 8.75, 10.69], [2.18, 3.87, 4.67], [7.52, 7.71, 0.5], [8.85, 3.93, 4.43], [8.28, 1.6, 2.85], [9.94, 0.16, 8.92], [3.04, 9.04, 8.44], [0.41, 1.04, 0.58], [1.04, 10.4, 4.72], [3.07, 4.24, 7.62], [5.47, 3.84, 8.42], [9.76, 2.26, 7.07], [0.81, 4.83, 7.68], [3.12, 10.01, 2.98], [4.57, 2.86, 5.95], [5.4, 7.22, 4.94], [0.5, 5.55, 4.69], [1.59, 10.0, 9.93], [3.34, 0.91, 4.89], [7.01, 6.92, 7.74], [2.45, 5.96, 3.49], [5.11, 5.3, 6.22], [4.62, 5.32, 2.64], [9.76, 6.92, 8.45], [10.26, 6.01, 0.26], [4.05, 2.72, 2.89], [1.31, 1.74, 9.26], [9.11, 5.71, 6.22], [5.51, 8.94, 2.98], [4.78, 0.67, 7.41], [9.61, 10.27, 6.21], [10.18, 8.36, 4.51], [6.17, 9.37, 8.36], [5.05, 3.69, 0.59], [5.99, 1.14, 1.65], [8.17, 4.31, 8.35], [8.85, 6.57, 3.24]], "Si": [[0.03, 9.44, 5.59], [5.99, 8.7, 4.53], [4.12, 8.92, 2.14], [2.63, 10.2, 4.54], [6.69, 1.67, 3.01], [8.51, 9.11, 0.68], [1.63, 2.1, 0.14], [8.84, 8.19, 3.63], [5.02, 3.84, 2.17], [0.41, 0.36, 9.84], [6.07, 0.22, 8.23], [4.59, 4.03, 7.11], [5.83, 7.83, 8.29]]}}, "density": {"method": "The volume that VASP's r²SCAN+rVV10 gave after the learned potential's quench.", "known_error": "It was 4% from the measured density (root mean square) in 45 oxide glasses and dense films.", "g_per_cm3": 2.43}, "thermal_conductivity": {"method": "Calculated by the harmonic theory of Allen and Feldman, in r²SCAN+rVV10 without spin, by our plane-wave PAW DFT code. That relaxed the cell's atoms again at its volume, to 0.003 eV/Å, and found its force constants by perturbation theory, at 500 eV and Γ. They were interpolated to 4×4×4 wavevectors, with the long-ranged forces of the Born charges. A mode's diffusivity sums its couplings to the others by the heat flux, and we gave that sum's delta function a Gaussian's standard deviation of 1.6 meV, which is four spacings of the lower half of the modes. The modes have Bose–Einstein statistics, and the structure is frozen at every temperature. Anharmonicity, the long free paths of sound waves, any electrons' heat and a film's interfaces are left out.", "known_error": "It usually reads low, and it failed its check on films. For about 55 bulk oxide glasses at room temperature, it gave a median 0.8 of the measured value, and 0.65 to 1.1 for eight in ten. About a quarter of those were measured as diffusivities, which we multiplied by our own heat capacities. For 19 oxide and nitride films the median was 0.8 too, but that range was 0.5 to 1.6, and it predicted the changes between one laboratory's films no better than assuming none. In–Zn and In–Ga–Zn oxides read 0.45 to 0.75, and no oxide of Hf or Zr could be checked. Other temperatures are nearly unchecked, and the cold values can be much lower still, as Si₃N₄'s was at 100 K.", "at_300_k_w_per_m_k": 0.913, "along_x_y_and_z_at_300_k_w_per_m_k": [0.835, 1.02, 0.885], "by_temperature_w_per_m_k": {"100 K": 0.444, "150 K": 0.631, "200 K": 0.759, "250 K": 0.848, "300 K": 0.913, "400 K": 0.999, "500 K": 1.05, "600 K": 1.08}}, "dielectric_response": {"method": "Perturbation theory in r²SCAN+rVV10 by our DFT code, on a shifted 2×2×2 mesh, with the ions' part from the harmonic modes at Γ. One soft mode can dominate that part in a cell.", "known_error": "These weren't themselves checked against measurements. In 356 oxide cells both constants were a median 2% above those of a method in VASP, whose static constant erred by about 25% against measured oxides. That one was 1.6 to 1.8 times too high for five of nine films with much La or Zr, and only 0.4 to 0.6 of the four highest measured constants, those of Nb₂O₅, SrTa₂O₆, LaLuO₃ and a bismuth borate.", "electronic_dielectric_constant": 2.36, "static_dielectric_constant": 5.38, "mean_born_charges_e": {"Al": 2.69, "B": 2.23, "Mg": 1.99, "O": -1.65, "Si": 3.11}}, "run_times": ["r²SCAN+rVV10 relaxation, perturbation theory with a field and Allen–Feldman sums in our DFT code (96 atoms): 356 s on 16 vCPUs (AMD EPYC)."]}